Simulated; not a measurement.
{"formula": "CuAuS", "space_group": "Cmcm", "property": "refractive index and optical absorption", "method": {"name": "r²SCAN by independent particles, moved to HSE06's gap, without excitons, local fields, phonons or spin–orbit coupling", "program": "dft", "known_error": "In our tests on 54 crystals with direct gaps over 1.2 eV, it missed the refractive index measured below the gap by 3% on average, while Abbe numbers were about a quarter too high, and absorption near the edge was often only half the measured."}, "notes": ["If p, d or f levels of Au form a band edge, spin–orbit coupling mixes them, which can shrink the spread between polarisations.", "The onsets share the error of HSE06's gap. In our tests on 80 compounds of Cu or Ag, HSE06 missed the measured gap by 0.35 eV on average, and was usually too narrow.", "Coordinates of k are in the reciprocal axes of the conventional cell.", "The remaining notes are on the crystal's structure and ground state.", "r²SCAN puts Cu's and Ag's filled d levels too high, so such a compound's gap is typically 0.6 to 1.1 eV too narrow, and can close."], "values": {"refractive_index_at_long_wavelengths": 2.97, "electronic_permittivity": 8.92, "refractive_index_at_589_nm": 3.49, "refractive_index_at_589_nm_by_polarisation": {"along a": 2.98, "along b": 3.91, "along c": 3.58}, "birefringence_at_long_wavelengths": 0.696, "birefringence_at_589_nm": 0.927, "abbe_number": null, "onset_of_direct_absorption_at_1_per_μm_eV": 1.75, "onset_above_band_gap_eV": 0.15, "onset_of_direct_absorption_at_10_per_μm_eV": 2.17, "direct_absorption_at_589_nm_per_μm": 8.8, "efficiency_of_an_ideal_solar_cell_0.5_μm_thick_by_direct_absorption_percent": 25.0}, "structure": {"cell": {"a": 4.121, "b": 8.576, "c": 6.991}, "sites": [["Cu", "4c", 0, 0.2377, 0.25], ["Au", "4a", 0, 0, 0], ["S", "4c", 0, 0.8218, 0.25]], "relaxed_in": "r²SCAN", "starting_structure": "a calculated one from the Alexandria database"}, "ground_state": {"method": "r²SCAN", "program": "dft", "energy_above_hull_meV_per_atom": 40, "magnetic_order": "none"}, "notes_on_the_results": {"notes": ["Every transition is moved up by 0.72 eV, which makes the least direct gap 1.75 eV, as in HSE06. The band gap in HSE06 is 1.60 eV, and without phonons nothing is absorbed between the two.", "The transition across r²SCAN's least direct gap, at a point near k = (0.01, 0.17, 0), is allowed: its Kane energy 2|p|²/m is 1.57 eV, as a mean over polarisations (0.01 along a, 4.7 along b and 0.00 along c).", "Some polarisation reaches 1 per μm at 1.75 eV, and at 2.49 eV all of them do, a spread of 0.74 eV. By axis, it is first reached at 2.10 eV along a, 1.75 eV along b and 2.49 eV along c.", "Up to 9 eV, the mean ε₂, smoothed, has peaks of 12 at 3.5 eV and 8.7 at 6.1 eV.", "Light of 589 nm lies above the direct gap, so the index there is the real part of a complex one, which we haven't tested and which can change fast with the wavelength. The mean index doesn't rise from 656 nm to 486, where it is 3.52 and 3.48, so it has no Abbe number.", "The mean indices, the absorption, its onsets and the efficiency are from n and k averaged over the three principal polarisations, whose permittivities are the eigenvalues of the complex tensor. The electronic permittivity is the mean of those eigenvalues in the static limit, and so needn't be the mean index squared. At 589 nm the three polarisations have indices of 2.98, 3.58 and 3.91, and coefficients 4πk/λ of 1.1, 0.29 and 25 per μm. Where the polarisations differ much, a real film or powder can be far from their mean, depending on its grains' size and orientation.", "Sunlight (AM1.5G) offers 25.5 mA/cm² above the band gap of 1.60 eV, of which a film 500 nm thick on a mirror, with no reflection at its front, absorbs 21.0 by direct transitions. With only the radiative loss of a perfect absorber with that gap, a film's efficiency would be 25.0%.", "Spin–orbit coupling, which is left out, narrows the band gap by 0.05 eV, but hardly changes the least direct one."]}, "run_times": {"this_property": ["HSE06 single point with band energies (6 atoms, 144 k-points, bands at 5 k-points): 17 s on 16 vCPUs (AMD EPYC).", "r²SCAN single point with independent-particle optics, 2 runs (6 atoms, 240 k-points): 14 s (1 k-point for the optics, 10 empty bands) and 3.9 min (25 empty bands) on 4 vCPUs (AMD EPYC).", "Together these used 21 vCPU-minutes."]}}